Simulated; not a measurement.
{"formula": "La2SbS", "space_group": "R-3m", "property": "electric field gradients and quadrupole couplings", "method": {"name": "r²SCAN+rVV10", "program": "dft", "known_error": "In our tests on 74 crystals, 83 quadrupole couplings of various elements lay typically 10% from the measured ones, and within 25% four times in five, though small ones can be far off."}, "notes": ["The gradients are for atoms at rest. Vzz is the tensor's principal value of largest size. A coupling is the size of eQVzz/h, for the isotope's tabulated quadrupole moment Q (Stone, IAEA, INDC(NDS)-0833, 2021).", "Spin–orbit coupling is left out, which can move the gradients at and beside Sb. In our tests it moved some heavy elements' by next to nothing, and Bi's in Bi₂Se₃ by over half."], "caution": "Some of these results are doubtful; see the notes after them.", "values": {"sites": {"La": {"Vzz_1e21_V_per_m2": 1.91, "asymmetry": 0.0, "isotope": "139La", "quadrupole_coupling_size_MHz": 9.5, "highest_NQR_line_MHz": 2.04}, "Sb": {"Vzz_1e21_V_per_m2": 1.8, "asymmetry": 0.0, "Vzz_axis": "along c", "isotope": "121Sb", "quadrupole_coupling_size_MHz": 23.6, "highest_NQR_line_MHz": 7.07}, "S": {"Vzz_1e21_V_per_m2": -1.21, "asymmetry": 0.0, "isotope": "33S", "quadrupole_coupling_size_MHz": 2.03, "highest_NQR_line_MHz": 1.01}}}, "structure": {"cell": {"a": 4.399, "c": 21.365}, "sites": [["La", "6c", 0, 0, 0.2433], ["Sb", "3a", 0, 0, 0], ["S", "3b", 0, 0, 0.5]], "relaxed_in": "r²SCAN+rVV10", "starting_structure": "a calculated one from the Alexandria database"}, "ground_state": {"method": "r²SCAN+rVV10", "program": "dft", "energy_above_hull_meV_per_atom": 39, "magnetic_order": "none"}, "notes_on_the_results": {"notes": ["By Löwdin's projections, Sb's p orbital along the axis of Vzz holds 1.28 electrons, and the two across it 1.28 each on average. These counts move charge from anions to cations, so they compare only between sites with like neighbours, and to about 0.03 electron. In our tests an imbalance of under 0.2 electron followed the gradient poorly.", "At La and S, a coarser mesh of k-points may change the gradient by up to a quarter, or by 0.04 × 10²¹ V/m² where it is small."]}, "run_times": {"this_property": ["r²SCAN+rVV10 single point with electric field gradients, 2 runs (4 atoms): 11 s (4,000 k-points) and 18 s (8,788 k-points) on 16 vCPUs (AMD EPYC).", "r²SCAN+rVV10 single point (4 atoms, 2,048 k-points): 24 s on 4 vCPUs (AMD EPYC).", "Together these used 9.3 vCPU-minutes."]}}